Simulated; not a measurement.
{"formula": "Al4C2SeS", "space_group": "I-4", "property": "surface energy and band edges", "of": {"face": "(1 0 1)", "terminations": ["Se, with Al at 0.58 Å beneath it as cut", "Al, with C at 0.21 Å and Al at 0.81 Å beneath it as cut"]}, "method": {"name": "r²SCAN on a slab", "program": "dft"}, "notes": ["The cut breaks 7.1 Al–Se (2.47 Å), 3.6 Al–C (1.96 Å) and 3.6 Al–S (2.42 Å) bonds per nm², for the two new faces together.", "The slab's two sides differ, so its energy and stress are their means, and any pair of numbers is in the order of the terminations.", "The slab is bare and stoichiometric. A learned potential (PET-OMat) chose its cut.", "The remaining notes are on the crystal's structure and ground state.", "The gap in r²SCAN is typically 20 to 30% too narrow, by our tests."], "caution": "Some of these results are doubtful; see the notes after them.", "structure": {"cell": {"a": 5.099, "c": 9.741}, "sites": [["Al", "8g", 0.1685, 0.2448, 0.1273], ["C", "2a", 0, 0, 0], ["C", "2c", 0, 0.5, 0.25], ["Se", "2b", 0, 0, 0.5], ["S", "2d", 0, 0.5, 0.75]], "relaxed_in": "r²SCAN", "starting_structure": "a calculated one from the Open Quantum Materials Database", "slab": {"atoms": 40, "thickness_A": 22.6, "surface_cell": {"a": 5.1, "b": 6.06, "gamma": 114.9}}}, "values": {"mean_surface_energy_J_per_m2": null, "ionisation_energy_eV": null, "electron_affinity_eV": null}, "ground_state": {"method": "r²SCAN", "program": "dft", "energy_above_hull_meV_per_atom": 8, "magnetic_order": "none"}, "notes_on_the_results": {"notes": ["As cut, the slab has an electric field inside, from a polar cut or from charge that passes between its sides, and it wasn't relaxed. Another termination of this face needn't have one. Such a field tilts a slab's levels, and makes its energy depend on its thickness. So its figures are unreliable, and none is given as a value."], "on_the_method": {"known_error": "None applies, since it gives no value."}}, "run_times": {"this_property": ["The learned potential PET-OMat, first guess at the structure, which DFT may not use (8 atoms): 12 s on 4 vCPUs (AMD EPYC).", "The learned potential PET-OMat, screening and relaxations of candidate slabs, 4 runs (at most 128 atoms): from 62 s (1 face) to 4.6 min (14 faces) on 16 vCPUs, summing to 7.9 min.", "r²SCAN single point, 19 runs: from 16 s (40 atoms, 16 k-points, cell with vacuum) to 4.2 min (96 atoms, 40 k-points, cell with vacuum) on 16 vCPUs (AMD EPYC), summing to 25 min.", "r²SCAN single point, 9 runs: from 8 s (8 atoms, 112 k-points) to 80 s (8 atoms, 1,485 k-points) on 4 vCPUs, summing to 3.5 min.", "r²SCAN relaxation in a fixed cell, 2 runs (cell with vacuum): 37 s (24 atoms, 9 k-points, 5 steps) and 2.6 min (48 atoms, 8 k-points, 6 steps) on 4 vCPUs (Intel Xeon).", "r²SCAN relaxation in a fixed cell, 5 runs (cell with vacuum): from 23 s (40 atoms, 9 k-points, 6 steps) to 2.1 min (80 atoms, 24 k-points, 6 steps) on 16 vCPUs (AMD EPYC), summing to 5.2 min.", "r²SCAN single point with band energies, 2 runs (cell with vacuum): 39 s (40 atoms, 16 k-points, bands at 20 k-points) and 79 s (72 atoms, 12 k-points, bands at 22 k-points) on 16 vCPUs (AMD EPYC).", "r²SCAN single point with band energies, 2 runs (8 atoms, bands at 1 k-point): 6 s (75 k-points) and 7 s (4×4×4 k-mesh) on 4 vCPUs (AMD EPYC).", "HSE06 single point with band energies (8 atoms, 75 k-points, bands at 2 k-points): 19 s on 16 vCPUs (AMD EPYC).", "HSE06 single point, 3 runs (cell with vacuum): from 72 s (24 atoms, 4 k-points) to 33 min (48 atoms, 12 k-points) on 16 vCPUs (AMD EPYC), summing to 62 min.", "Together these used 28 vCPU-hours.", "These runs were for 5 cuts of its faces together."]}}